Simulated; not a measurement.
{"formula": "AgFe(SeO3)2", "space_group": "Pna2_1", "property": "surface energy and band edges", "of": {"face": "(1 0 0)", "terminations": ["Ag, with O at 0.46 Å beneath it as cut", "Fe, with O at 0.53 Å beneath it as cut"]}, "method": {"name": "r²SCAN+U (U = 2.5 eV on Fe) on a slab, with HSE06 for the band edges that are marked so", "program": "dft"}, "notes": ["The slab's two sides differ, so its energy and stress are their means, and any pair of numbers is in the order of the terminations.", "With a U, the d or f electrons at a face may have several states, and no other was sought.", "The slab is bare and stoichiometric. A learned potential (PET-OMat) chose its cut and starting positions, from which r²SCAN+U relaxed it, with its middle held.", "The remaining notes are on the crystal's structure and ground state.", "In our tests on oxides, the gap in r²SCAN with a U missed measured ones by 0.5 eV on average, and was about as often too wide as too narrow.", "r²SCAN+U can choose the wrong magnetic order, or give one to a crystal that really has none."], "caution": "Some of these results are doubtful; see the notes after them.", "structure": {"cell": {"a": 13.939, "b": 5.279, "c": 7.684}, "sites": [["Ag", "4a", 0.1202, 0.1247, 0], ["Fe", "4a", 0.1263, 0.7949, 0.4857], ["Se", "4a", 0.0276, 0.3071, 0.6689], ["Se", "4a", 0.2218, 0.2763, 0.3058], ["O", "4a", 0.0109, 0.5821, 0.5554], ["O", "4a", 0.037, 0.0953, 0.5004], ["O", "4a", 0.0869, 0.7585, 0.2314], ["O", "4a", 0.164, 0.8396, 0.7403], ["O", "4a", 0.2145, 0.4895, 0.4752], ["O", "4a", 0.2396, 1.0012, 0.4145]], "relaxed_in": "r²SCAN+U (U = 2.5 eV on Fe)", "starting_structure": "a measured one from the Crystallography Open Database", "slab": {"atoms": 80, "thickness_A": 27.9, "surface_cell": {"a": 5.28, "b": 7.68, "gamma": 90.0}}}, "values": {"mean_surface_energy_J_per_m2": null, "ionisation_energy_eV": null, "electron_affinity_eV": null}, "ground_state": {"method": "r²SCAN+U", "program": "dft", "energy_above_hull_meV_per_atom": 0, "magnetic_order": "antiferromagnetic"}, "notes_on_the_results": {"notes": ["Those differ slightly, which adds to the error of any difference between the runs, and can by itself fail a check.", "The slab, or the cell that it's set against, may not have kept the crystal's state of spins and orbitals, since the slab has under a quarter of that cell's gap. So its figures are unreliable, and none is given as a value.", "The cut breaks 7.4 Fe–O (2.02 to 2.04 Å), 4.9 Ag–O (2.42 to 2.57 Å) and 2.5 Ag–Se (2.86 Å) bonds per nm², besides 2.5 Ag–O (2.86 Å) contacts, for the two new faces together."], "on_the_method": {"known_error": "None applies, since it gives no value."}}, "run_times": {"this_property": ["The learned potential PET-OMat, first guess at the structure, which DFT may not use (40 atoms): 8 s on 4 vCPUs (Intel Xeon).", "The learned potential PET-OMat, screening and relaxations of candidate slabs, 8 runs: from 8 s (at most 96 atoms) to 20 min (at most 194 atoms, 10 faces) on 16 vCPUs, summing to 44 min.", "r²SCAN+U single point, 21 runs (spin-polarised): from 22 s (40 atoms, 6 k-points, cell with vacuum) to 10 min (120 atoms, 8 k-points, cell with vacuum) on 16 vCPUs (AMD EPYC), summing to 59 min.", "r²SCAN+U single point, 2 runs (spin-polarised, cell with vacuum): 18 min (160 atoms, 33 k-points) and 23 min (120 atoms, 44 k-points) on 32 vCPUs.", "r²SCAN+U relaxation in a fixed cell, 6 runs (spin-polarised, cell with vacuum): from 1.8 min (40 atoms, 12 k-points, 8 steps) to 6.0 min (80 atoms, 15 k-points, 8 steps) on 16 vCPUs (AMD EPYC), summing to 25 min.", "r²SCAN+U single point with band energies, 3 runs (spin-polarised): from 23 s (40 atoms, 18 k-points, bands at 1 k-point) to 7.4 min (80 atoms, 24 k-points, bands at 29 k-points, cell with vacuum) on 16 vCPUs (AMD EPYC), summing to 13 min.", "HSE06 single point with band energies (40 atoms, 18 k-points, bands at 4 k-points, spin-polarised): 2.1 min on 32 vCPUs (AMD EPYC).", "HSE06 single point, 2 runs (40 atoms, spin-polarised, cell with vacuum): 2.7 min (6 k-points) and 6.7 min (12 k-points) on 16 vCPUs (AMD EPYC).", "r²SCAN+U single point, with its SCF unconverged, 3 runs (160 atoms, spin-polarised, cell with vacuum): from 79 min (4 k-points) to 10 h (33 k-points) on 32 vCPUs, summing to 15 h.", "r²SCAN+U single point (160 atoms, 4 k-points, spin-polarised, cell with vacuum): 2.9 h on 32 vCPUs (Intel Xeon).", "r²SCAN+U single point, out of memory (160 atoms, 33 k-points, spin-polarised, cell with vacuum): 62 s on 32 vCPUs (Intel Xeon).", "Together these used 639 vCPU-hours.", "These runs were for 9 cuts of its faces together."]}}